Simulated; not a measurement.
{"fragment": "RuF", "formula": "RuF", "face": "RuAl(110)", "about": "Part of a network of reactions for the thermal atomic layer deposition of RuAl on itself. The slab was cut from the crystal at rev-vdW-DF2's lattice (a = 2.993 Å), and is 6.3 Å thick, with its lowest 50% of atoms held and Al and Ru outermost. In rev-vdW-DF2 its surface energy is 42% above that of the lowest face that was tried, (100), at chemical potentials midway between those of the film's equilibria with its two neighbouring solids. In rev-vdW-DF2's tests of this slab with Cl, CO and an adatom, a finer k-mesh than the energies' moved an energy of adsorption by up to 0.007 eV (0.4%), a wider cell (where the site was the same) by 0.01 eV (0.6%), and more held layers by 0.05 eV (2.7%), where the percentages are of those energies' mean size. The clean slab has no moment in rev-vdW-DF2, but r²SCAN+rVV10 has a magnetic state that is 1 meV an atom lower, which isn't used.", "method": "Plane-wave PAW DFT. rev-vdW-DF2 made the structures and vibrations, from starts that learned potentials proposed, and r²SCAN+rVV10, optB88-vdW and RPBE are single points on those structures. optB88-vdW is close kin to rev-vdW-DF2, so their agreement shows little, and RPBE has no dispersion, so it binds large fragments too weakly. A star marks what is adsorbed. Each fragment is alone in its cell on a clean face, where a film that grows is crowded and rough. Energies are electronic, with no zero-point energy unless they say so. The slab is Al32Ru32, with its lowest 32 atoms held, in a cell of 1.01 nm² by 22.5 Å, with a dipole correction. Its k-mesh is 2×2 shifted for structures and 3×3 for energies, which are extrapolated from a Gaussian smearing of 0.2 eV. Each energy had a search for lower electronic states. rev-vdW-DF2's also tested for a magnet, and the other methods have spin only where it found one. Free molecules and solids were relaxed in rev-vdW-DF2 too, in cells and meshes of their own, and each method has one cutoff for them and the slab. Atoms count as bonded within 1.22 times the sum of their covalent radii plus 0.1 Å, and hollows of different stacking aren't told apart. Wavenumbers are with the slab held still, so by the reduced mass the stretch of a bond to one of its atoms is too low, by up to about half where that atom is much the lighter.", "search": "The learned potential PET-MAD relaxed 40 starts, which were made by docking it at random sites. It then tried 16 changes to the lowest. Another learned potential relaxed 48 more starts. DFT relaxed 4 of the proposed structures.", "known_errors": ["Against 9 binding energies of H, O and small molecules on Ru, Rh and Ir, derived from measurements, the mean absolute error was 0.33 eV (29% of the mean size) in rev-vdW-DF2, 0.49 (43%) in r²SCAN+rVV10, 0.33 (29%) in optB88-vdW and 0.29 (25%) in RPBE. In rev-vdW-DF2, all of them were too strong. RPBE's error is mostly that of NH₃ and two alkanes, which it binds too weakly or not at all. In rev-vdW-DF2, 7 differences between them of over 0.2 eV (0.61 on average) were 25% off, and 100% had the right sign. So rev-vdW-DF2 missed our pass mark (0.2 eV and 25%, with differences under 50% off and 85% right in sign). Trends between faces are barely tested. No measured case had a halogen, a precursor or a large ligand, or was on Mo or a compound.", "In all 26 whole reactions that were checked against tabulated enthalpies (of metal halides, carbonyls and RuO₄), all four methods put the way from the gaseous precursor to the film too far uphill, by a mean 1.6 to 1.9 eV a molecule (47% to 57% of the mean size). Their spread doesn't show this error, and how it's shared among the steps is unknown.", "A random 75 early fragments were searched again, about three times as hard and from another seed. In rev-vdW-DF2 that found a state over 0.1 eV lower (3% of a mean formation energy) in 6 of them, by at most 0.8 eV. The larger ones among them had had about 50 to 65 starts on PET-MAD, where later ones have 112."], "first_starts_that_became_something_else_on_PET-MAD": {"Ru* + F*": 6}, "formation_energy_eV": {"reaction": "Ru(solid) + HF(g) → RuF* + 0.5 H2(g)", "rev-vdW-DF2": 0.43, "r²SCAN+rVV10": 0.42, "optB88-vdW": 0.31, "RPBE": 0.44, "range": "0.13 eV, 32% of their mean size (0.12 eV without RPBE)", "signs": "agree"}, "in_rev-vdW-DF2": {"bonded": "Ru to 2 Al and 2 Ru", "bonds_to_the_slab_Å": {"Ru1–Ru(s)": [2.33, 2.33], "Ru1–Al(s)": [2.65, 2.65]}, "own_bonds_Å": {"Ru1–F2": 1.88}, "bader_charge_e": -0.79, "bader_charges_e": {"Ru1": -0.21, "F2": -0.58}, "work_function_eV": {"clean": 4.91, "with_it": 5.61}, "d_band_centre_of_the_bonded_atoms_when_clean_eV": -0.83, "largest_move_of_a_slab_atom_Å": 0.14, "wavenumbers_cm-1": "45 77 105 150 200 603", "poses_and_their_eV_above_it_on_the_structures_mesh": [["Ru to 2 Al and 2 Ru", 0.0], ["Ru to 2 Al and 2 Ru; F to 1 Al", 0.41]], "structure_Å": "Ru1 0.00 0.00 1.63; F2 0.01 -0.01 3.51; Al(s) -1.78 1.26 0.13; Al(s) 1.78 -1.26 0.13; Ru(s) -0.91 -1.29 -0.09; Ru(s) 0.91 1.29 -0.09"}, "run_times": ["a search for a fragment's poses with the learned potential PET-MAD (66 atoms): 118 s on 16 vCPUs (AMD EPYC).", "relaxations with a learned potential, and not DFT (66 atoms): 4 s on one shared H100.", "rev-vdW-DF2 relaxation of a slab, 5 runs (64 to 66 atoms): 22 to 169 s each on 16 vCPUs (AMD EPYC, Intel Xeon).", "rev-vdW-DF2 single point on a slab, with a search for lower electronic states, 3 runs (64 to 66 atoms): 40 to 566 s each on 16 vCPUs (AMD EPYC, Intel Xeon).", "r²SCAN+rVV10 single point on a slab, with a search for lower electronic states, 2 runs (64 to 66 atoms): 60 to 102 s each on 16 vCPUs (AMD EPYC, Intel Xeon).", "optB88-vdW single point on a slab, with a search for lower electronic states, 2 runs (64 to 66 atoms): 39 to 61 s each on 16 vCPUs (Intel Xeon).", "RPBE single point on a slab, with a search for lower electronic states, 2 runs (64 to 66 atoms): 22 to 23 s each on 16 vCPUs (AMD EPYC, Intel Xeon).", "rev-vdW-DF2 force constants of an adsorbate by finite differences in the DFT code (66 atoms): 114 s on 16 vCPUs (AMD EPYC)."]}